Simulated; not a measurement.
{"formula": "La6CoPt2", "space_group": "P2_1/c", "property": "a calculation that gave no result", "of": {"calculation": "small strains"}, "method": {"name": "small strains, for the crystal as relaxed in r²SCAN", "program": "The DFT code for the ground state"}, "notes": ["The remaining notes are on the crystal's structure and ground state.", "r²SCAN puts the magnetic metals Cr, Fe and Co too low in energy beside many of their compounds, so one that has been made can seem unstable, most of all where that element is among its competing phases."], "caution": "The crystal's structure or ground state is in some doubt; see the notes after the results.", "structure": {"cell": {"a": 6.957, "b": 7.481, "c": 12.168, "beta": 120.15}, "sites": [["La", "4e", 0.096, 0.0459, 0.2479], ["La", "4e", 0.2565, 0.6811, 0.079], ["La", "4e", 0.3658, 0.1751, 0.0603], ["Co", "2a", 0, 0, 0], ["Pt", "4e", 0.3249, 0.1106, 0.7758]], "relaxed_in": "r²SCAN", "starting_structure": "a calculated one from the Alexandria database"}, "ground_state": {"method": "r²SCAN", "program": "dft", "energy_above_hull_meV_per_atom": 46, "magnetic_order": "ferromagnetic", "kind_of_order_is_decided_in_this_method": false}, "notes_on_the_results": {"notes": ["A strained cell's electrons did not reach self-consistency.", "The remaining notes are on the crystal's structure and ground state.", "The magnetic order is undecided, since a rougher run with opposed spins, which are slight within the atomic spheres, ended near or below parallel spins and wasn't followed up. DFT often gives a metal weak moments that the real one lacks, so this one's may not be real.", "The moments vanish in a run with spin–orbit coupling, so the magnetic order that is given may exist only without it."]}, "run_times": {"this_calculation": ["r²SCAN relaxation in a fixed cell for the elastic constants, 8 runs (18 atoms, 245 k-points, spin-polarised): from 7.8 min (6 steps) to 34 min (5 steps) on 16 vCPUs (Intel Xeon), summing to 2.1 h.", "r²SCAN relaxation in a fixed cell for the elastic constants, 6 runs (18 atoms, 245 k-points, spin-polarised): from 11 min (6 steps) to 80 min (8 steps) on 16 vCPUs, summing to 3.7 h.", "r²SCAN relaxation in a fixed cell for the elastic constants, with its SCF unconverged, 4 runs (18 atoms, 245 k-points, spin-polarised): from 16 min to 2.4 h (4 steps) on 16 vCPUs, summing to 5.8 h.", "Together these used 185 vCPU-hours."]}}